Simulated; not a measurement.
{"material": "amorphous Si₅₂La₂₅Zr₂₃ oxynitride with 12% N", "nominal_atomic_percent": {"La": 9.03, "N": 7.67, "O": 56.22, "Si": 18.78, "Zr": 8.31}, "how_its_cells_were_made": "The learned potential PET-MAD-S 1.6 cooled 6 melts of about 98 atoms (starting temperature 3900 to 4400 K) at 86 to 98 K/ps, with its pressure corrected to DFT's, to 45% of their starting temperature, and then to 300 K in a few ps. VASP, in r²SCAN+rVV10 without spin, then relaxed each glass's atoms and volume at 0 K. Springs kept the hot anions from pairing. So fast a quench leaves more disorder than a real glass has, and the composition may really crystallise or unmix.", "cells": 6, "density": {"method": "The volume that VASP's r²SCAN+rVV10 gave after the learned potential's quench.", "known_error": "It was 4% from the measured density (root mean square) in 45 oxide glasses and dense films.", "g_per_cm3": 4.33}, "thermal_conductivity": {"method": "Calculated by the harmonic theory of Allen and Feldman, in r²SCAN+rVV10 without spin, by our plane-wave PAW DFT code. That relaxed each cell's atoms again at its volume, to 0.003 eV/Å, and found its force constants by perturbation theory, at 500 eV and Γ. They were interpolated to 4×4×4 wavevectors, with the long-ranged forces of the Born charges. A mode's diffusivity sums its couplings to the others by the heat flux, and we gave that sum's delta function a Gaussian's standard deviation of 1.2 to 1.3 meV, which is four spacings of the lower half of the modes. The modes have Bose–Einstein statistics, and the structure is frozen at every temperature. Anharmonicity, the long free paths of sound waves, any electrons' heat and a film's interfaces are left out.", "known_error": "It usually reads low, and it failed its check on films. For about 55 bulk oxide glasses at room temperature, it gave a median 0.8 of the measured value, and 0.65 to 1.1 for eight in ten. About a quarter of those were measured as diffusivities, which we multiplied by our own heat capacities. For 19 oxide and nitride films the median was 0.8 too, but that range was 0.5 to 1.6, and it predicted the changes between one laboratory's films no better than assuming none. In–Zn and In–Ga–Zn oxides read 0.45 to 0.75, and no oxide of Hf or Zr could be checked. Other temperatures are nearly unchecked, and the cold values can be much lower still, as Si₃N₄'s was at 100 K.", "numerical_tests": "In tests on three to fourteen oxide cells each, other k-points, a higher cutoff or HSE06 moved the value at 300 K by under 2%. Twice the atoms moved Al₂O₃'s by 2%, and SiO₂'s by −1 ± 8%. VASP's force constants, with our own sum, agreed within 3% in two cells.", "at_300_k_w_per_m_k": 0.708, "its_standard_error_over_the_cells": 0.02, "by_cell_at_300_k_w_per_m_k": {"1": 0.729, "2": 0.735, "3": 0.706, "4": 0.648, "5": 0.749, "6": 0.68}, "thermal_diffusivity_at_300_k_mm2_per_s": 0.341, "by_temperature_w_per_m_k": {"100 K": 0.37, "150 K": 0.502, "200 K": 0.594, "250 K": 0.659, "300 K": 0.708, "400 K": 0.772, "500 K": 0.811, "600 K": 0.836}}, "minimum_thermal_conductivity": {"method": "Cahill and Pohl's formula, for comparison, with the speeds of sound from Voigt's averages of VASP's r²SCAN+rVV10 elastic constants. For those a learned potential proposed how the ions follow a strain.", "known_error": "For about 75 oxides and nitrides, the value at 300 K was a median 1.0 times the measured one, and 0.7 to 1.6 for eight in ten. Such cells' Young's moduli average about a fifth under the measured ones, so the speeds are probably a tenth low.", "longitudinal_and_transverse_speeds_km_per_s": [5.42, 2.93], "at_300_k_w_per_m_k": 0.97, "at_high_temperature_w_per_m_k": 1.1}, "thermodynamics": {"method": "Our harmonic sums over the same r²SCAN+rVV10 modes of our DFT code, at constant volume.", "known_error": "They weren't checked against measurements. They leave out anharmonicity, expansion, the glass transition and the configurational entropy.", "heat_capacity_j_per_g_k": {"100 K": 0.194, "150 K": 0.292, "200 K": 0.369, "250 K": 0.43, "300 K": 0.479, "400 K": 0.548, "500 K": 0.592, "600 K": 0.621}, "vibrational_entropy_at_300_k_j_per_k_and_mole_of_atoms": 17.6, "zero_point_energy_mev_per_atom": 84.3}, "vibrations": {"method": "Our sums over the same harmonic r²SCAN+rVV10 modes and Allen–Feldman diffusivities of our DFT code, with the cells pooled. A participation ratio is 1 where all atoms share a mode's energy equally.", "known_error": "They weren't checked against measurements. In four cells of various glasses, VASP's wavenumbers agreed within about 5 cm⁻¹ (root mean square). So small a cell describes the lowest band poorly, and overstates a localised mode's participation ratio.", "columns": ["per cent of the modes", "their mean diffusivity in mm²/s", "per cent of the conductivity at 300 K", "their mean participation ratio at Γ", "per cent of the infrared intensity at Γ, by the Born charges of every cell"], "by_wavenumber_per_cm": {"0 to 100": [8.1, 0.608, 21.0, 0.18, 0.8], "100 to 200": [16.0, 0.431, 28.4, 0.34, 5.1], "200 to 300": [15.3, 0.318, 18.7, 0.42, 8.9], "300 to 400": [12.7, 0.285, 12.4, 0.38, 9.4], "400 to 500": [11.8, 0.269, 9.4, 0.38, 12.1], "500 to 600": [8.6, 0.238, 5.2, 0.33, 8.0], "600 to 700": [4.5, 0.133, 1.2, 0.16, 5.2], "700 to 800": [4.3, 0.085, 0.6, 0.13, 5.5], "800 to 900": [5.3, 0.12, 0.8, 0.13, 14.6], "900 to 1000": [7.2, 0.186, 1.3, 0.16, 17.0], "1000 to 1100": [5.2, 0.213, 0.8, 0.13, 10.7], "1100 to 1200": [1.1, 0.163, 0.1, 0.05, 2.8]}}, "dielectric_response": {"method": "Perturbation theory in r²SCAN+rVV10 by our DFT code, on a shifted 2×2×2 mesh, with the ions' part from the harmonic modes at Γ. One soft mode can dominate that part in a cell, so these are medians over every cell.", "known_error": "These weren't themselves checked against measurements. In 356 oxide cells both constants were a median 2% above those of a method in VASP, whose static constant erred by about 25% against measured oxides. That one was 1.6 to 1.8 times too high for five of nine films with much La or Zr, and only 0.4 to 0.6 of the four highest measured constants, those of Nb₂O₅, SrTa₂O₆, LaLuO₃ and a bismuth borate.", "electronic_dielectric_constant": 3.55, "static_dielectric_constant": 13.7, "mean_born_charges_e": {"La": 4.11, "N": -2.48, "O": -2.11, "Si": 3.3, "Zr": 4.68}}, "run_times": ["r²SCAN+rVV10 relaxation, perturbation theory with a field and Allen–Feldman sums in our DFT code, 6 runs (97 to 102 atoms): 347 to 582 s each on 16 vCPUs (AMD EPYC)."]}